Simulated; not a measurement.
{"formula": "Ni", "space_group": "Fm-3m", "property": "magnetic moments under pressure", "method": {"name": "r²SCAN, from cells of slightly less and more volume with the shape and atoms relaxed, at 0 K", "program": "dft", "known_error": "In our tests of r²SCAN on three strongly magnetic metals, the net moment's fall with pressure was within 12% of the measured one in two of them, but three times too small in YFe₂, and in 29 crystals whose d ln m/d ln V was 1 or more, another meta-GGA found no magnetic order in half, and typically differed by a factor of two in the rest."}, "notes": ["The remaining notes are on the crystal's structure and ground state.", "r²SCAN can give a metal moments that are too large, or that the real one lacks, and can choose the wrong order."], "caution": "The crystal's structure or ground state is in some doubt; see the notes after the results.", "structure": {"cell": {"a": 3.478}, "sites": [["Ni", "4a", 0, 0, 0]], "relaxed_in": "r²SCAN", "starting_structure": "a calculated one from the Open Quantum Materials Database"}, "values": {"log_moment_slope_with_log_volume": 0.74, "hydrostatic_bulk_modulus_GPa": 219}, "measured": ["The measured bulk modulus is 187.6 GPa, extrapolated to 0 K (quoted by Li et al., arXiv:2102.01972, 2021).", "Crystals usually soften as they warm, so a modulus that is measured at room temperature tends to lie below the true one at 0 K.", "Measured: bulk modulus 190 GPa (fcc).", "Measured: bulk modulus 183 GPa (polycrystal, 293 K).", "Measured: bulk modulus 180 GPa (fcc)."], "ground_state": {"method": "r²SCAN", "program": "dft", "energy_above_hull_meV_per_atom": 0, "magnetic_order": "ferromagnetic"}, "notes_on_the_results": {"notes": ["With 2% less and more volume (steps of 0.02 in ln V), and the shape and atoms relaxed, in the same magnetic order, the pressure changes by +4.60 and −4.17 GPa, which is a bulk modulus of 219 GPa.", "The integral of the spin density's size, which is 0.91 μB per atom, changes by −1.50% when squeezed and by +1.46% when stretched, so d ln m/d ln V is 0.74. The net moment changes by −0.009 and +0.008 μB per formula unit.", "The remaining notes are on the crystal's structure and ground state.", "The crystal's relaxation began in space group Im-3m with 1 atom in the primitive cell, and didn't keep that symmetry.", "Only estimates put some other structures of this formula higher, so one may still be lower. They rest partly on a stored DFT result in the DFT code's r²SCAN, and partly on a structure that a learned potential relaxed, and DFT didn't."]}, "run_times": {"this_property": ["r²SCAN relaxation in a fixed cell, 5 runs (4 atoms, 5,054 k-points, spin-polarised, 1 step): 20 to 59 s each on 16 vCPUs (AMD EPYC), summing to 3.4 min."]}}